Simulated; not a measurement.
{"formula": "Hf4PtGa", "space_group": "P4/mcc", "property": "relaxed structure and formation energy", "method": {"name": "r²SCAN", "program": "dft", "known_error": "On alloys and other crystals with few anions or none in our tests, it missed measured formation enthalpies by 0.05 eV per atom and volumes by 1.5% on average. Its competing phases and elements may have used any of our builds. Put on one zero, their energies agreed within 0.13 meV per atom in nine of ten, but about one magnetic run in fifty ended in another state."}, "notes": ["A learned potential took the relaxation's first steps, and DFT finished it. No distortion of lower symmetry was looked for, except any that an order of spins or orbitals brings, so the crystal may be unstable against one.", "The values with spin–orbit coupling rest on a further run, with no atom moved and the spins started along c. All the others leave it out.", "The hull is built from a list of measured and predicted phases of these elements, in the same method. Most of those were relaxed by a learned potential and then loosely by DFT, which in a few left the potential's cell as it was.", "In our tests the cohesive energies of 22 transition metals missed by 0.4 eV per atom on average, and a compound carries its elements' errors in proportion.", "The states at the Fermi level are averaged over about 0.1 eV.", "The formation energy is relative to hcp Hf, fcc Pt and α-Ga.", "Our list of phases has no other structure of this formula, so none was compared."], "caution": "Some of these results are doubtful; see the notes after them.", "values": {"formation_energy_eV_per_atom": -0.623, "energy_above_hull_meV_per_atom": 33, "cohesive_energy_eV_per_atom": 6.28, "band_gap_eV": 0.0, "states_at_fermi_level_per_eV_per_atom": 1.01, "unenhanced_sommerfeld_coefficient_mJ_per_K2_per_mol_of_atoms": 2.38, "density_g_per_cm3": 13.74, "volume_Å3_per_atom": 19.71, "magnetic_order": "ferromagnetic", "kind_of_order_is_decided_in_this_method": false, "net_moment_μB_per_formula_unit": 0.24, "formation_energy_with_spin_orbit_eV_per_atom": -0.628, "band_gap_with_spin_orbit_eV": 0.0, "dimensions_of_bonding": 3, "is_polar": false, "nearest_neighbours_Å": {"Ga–Ga": 2.69, "Pt–Pt": 2.69, "Hf–Pt": 2.83}, "neighbours": {"Hf": "2 Pt at 2.83 Å, 2 Ga at 2.85 Å and 11 Hf at 2.96 to 3.55 Å", "Pt": "2 Pt at 2.69 Å and 8 Hf at 2.83 Å", "Ga": "2 Ga at 2.69 Å and 8 Hf at 2.85 Å"}, "lowest_mixture_of_other_formulas": [{"formula": "Hf2Ga", "space_group": "I4/mcm", "share_of_atoms": 0.5, "formation_energy_eV_per_atom": -0.466, "structure_is_from": "the Materials Project"}, {"formula": "Hf2Pt", "space_group": "Fd-3m", "share_of_atoms": 0.5, "formation_energy_eV_per_atom": -0.846, "structure_is_by_analogy": true}], "energy_above_that_mixture_meV_per_atom": 33}, "structure": {"cell": {"a": 6.632, "c": 5.377}, "sites": [["Hf", "8m", 0.1564, 0.3405, 0], ["Pt", "2a", 0, 0, 0.25], ["Ga", "2c", 0.5, 0.5, 0.25]], "relaxed_in": "r²SCAN", "before_relaxation": {"source": "a calculated one from the Alexandria database", "space_group": "P4/mcc", "cell": {"a": 6.649, "c": 5.411}, "sites": [["Hf", "8m", 0.1569, 0.3409, 0], ["Pt", "2a", 0, 0, 0.25], ["Ga", "2c", 0.5, 0.5, 0.25]]}}, "notes_on_the_results": {"notes": ["Its moments are too faint for the states to be ranked, so the kind of order isn't decided.", "DFT often gives a metal weak moments that the real one lacks, so this one's may not be real.", "Its states at the Fermi level have no value with spin–orbit coupling, since the ground state and the further runs with it and without it don't all have the same net moment, which may or may not be the coupling's doing.", "The moments vanish in a run with spin–orbit coupling, so the magnetic order that is given may exist only without it."]}, "run_times": {"relaxation_and_ground_state": ["The learned potential PET-MAD, first guess at the structure, which DFT may not use (12 atoms): 13 s on 4 vCPUs (Intel Xeon).", "r²SCAN single point, 7 runs (12 atoms): from 15 s (128 k-points, light settings) to 60 s (128 k-points, spin-polarised, light settings) on 4 vCPUs, summing to 4.3 min.", "r²SCAN single point, 3 runs (spin-polarised): from 11 s (24 atoms, 64 k-points, light settings) to 45 s (12 atoms, 360 k-points) on 16 vCPUs (Intel Xeon), summing to 83 s.", "r²SCAN relaxation (12 atoms, 160 k-points, spin-polarised, 5 steps): 32 s on 16 vCPUs (Intel Xeon).", "r²SCAN single point with band energies (12 atoms, 360 k-points, bands at 100 k-points, spin-polarised): 39 s on 16 vCPUs (Intel Xeon).", "r²SCAN single point with density of states (12 atoms, 108 k-points, 864-point k-mesh for the density of states, spin-polarised): 16 s on 16 vCPUs (Intel Xeon).", "r²SCAN+SOC single point with density of states (12 atoms, 108 k-points, 864-point k-mesh for the density of states): 3.7 min on 16 vCPUs (Intel Xeon).", "Together these used 2.0 vCPU-hours."]}}